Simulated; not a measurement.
{"material": "Cu(111) on MgF₂(110) (rutile structure)", "family": "metal films on oxides and halides", "design": {"metal": "Cu(111)", "substrate": "MgF2(110)"}, "interface": "Cu(111) on MgF₂(110) (rutile structure)", "metal_structure": "fcc", "model": "A clean film on a clean face, at 0 K. It is strained to a common cell with at least six of its atoms to a layer, and never to a smaller one or a multiple of that, even where the two lattices match, so it usually meets the face at many different sites. The work of adhesion is the work to part them, or twice the metal's surface energy if that is less. The contact angle follows from it by the Young–Dupré equation.", "method": "r²SCAN+rVV10 with PAW at 450 eV, in the DFT code. The learned potential PET-MAD searched for the face's reconstruction and the film's placing, and DFT relaxed the lowest that it found, with the ceramic's lower half held and the film's outer layers rigid. There is no dipole correction. Each material's crystal and surface energy, and an insulator's band edges, were calculated once beforehand, and aren't among this design's timed runs.", "check_against_measurements": {"summary": "The work of adhesion was compared with published wetting, mostly read at second hand (Harding 1970, Ogino 1973, Li 1992, Gladkikh 2015, and others). Nearly all is of liquid drops, whose works were divided by 0.78, the median ratio of the liquids' measured tensions to the calculated surface energies. On 46 pairs, changes were 0.73 J/m² off, against 0.84 for predicting none, but changes of substrate alone were no better than predicting none, and Fe, Co and Ni on silica came out about 1 J/m² too low. So the least change is supported only for a change of metal. A single contact angle, fitted to all pairs, does better, at 0.60. Pairs that reacted in the laboratory were left out, though some are allowed here, such as Ti on MgO. The angle was not scored, and the height and the barrier are unchecked. Three pairs that were found later, on Y₂O₃ and BaTiO₃, were missed by 0.4 to 0.6 J/m², and leave those figures nearly as they are. Only 16 of the listed crystals were compared, so the rest are unchecked, as are films of Sb, Bi and compounds.", "properties": {"work of adhesion": {"bar": "missed, with an error in a change of 0.73 J/m² where at most 0.45 was allowed, and 73% of signs right where 80% were needed", "least_change_taken_as_resolved": "0.8 J/m²"}}, "failed": {"a work of adhesion's change between two substrates": "an error in a change of 0.68 J/m², against a bar of 0.45 and 0.60 for predicting no change"}}, "work_of_adhesion_J_per_m2": 0.56, "work_to_part_J_per_m2": 0.56, "work_to_part_before_sides_relax_J_per_m2": 0.67, "work_to_part_by_PET_MAD_J_per_m2": 0.36, "contact_angle_degrees": 134, "metal_surface_energy_J_per_m2": 1.85, "ceramic_surface_energy_mean_of_both_faces_J_per_m2": 0.91, "first_layer_above_highest_ceramic_atom_angstrom": 2.14, "first_layer_to_nearest_ceramic_atom": {"Cu–F": {"least_angstrom": 2.13, "mean_angstrom": 2.94}, "Cu–Mg": {"least_angstrom": 3.35, "mean_angstrom": 3.58}}, "area_angstrom2": 59.3, "film_principal_strains": [0.0209, -0.0375], "angle_as_laid_between_film_shortest_in_plane_bond_and_face_shortest_repeat_degrees": 13.4, "k_mesh": [4, 3, 1], "electron_barrier_with_HSE06_edges_eV": 3.0, "ceramic_HSE06_gap_on_its_mesh_eV": 9.54, "barrier_range_over_the_middle_atoms_eV": 1.16, "barrier_definition": "The bulk's HSE06 conduction edge, lined up on the electrostatic potential at the slab's middle atoms, less the slab's r²SCAN+rVV10 Fermi level. The range is the span of those atoms' line-ups. That span is between single sites of a thin, relaxed slab, and isn't the mean's error. In 101 test designs the innermost atoms alone moved the mean by at most about 0.25 eV.", "bulk_HSE06_and_r2SCAN_edges_seconds_on_16_CPUs": 7, "structure_relaxed_by_PET_MAD": {"cell_angstrom": [[-6.511, 0.0, 0.0], [0.0, -9.115, 0.0], [0.0, 0.0, 28.334]], "elements": ["F", "F", "F", "Mg", "Mg", "Mg", "Mg", "Mg", "Mg", "F", "F", "F", "F", "F", "F", "F", "F", "F", "F", "F", "F", "Mg", "Mg", "Mg", "Mg", "Mg", "Mg", "F", "F", "F", "F", "F", "F", "F", "F", "F", "F", "F", "F", "Mg", "Mg", "Mg", "Mg", "Mg", "Mg", "F", "F", "F", "F", "F", "F", "F", "F", "F", "Cu", "Cu", "Cu", "Cu", "Cu", "Cu", "Cu", "Cu", "Cu", "Cu", "Cu", "Cu", "Cu", "Cu", "Cu", "Cu", "Cu", "Cu", "Cu", "Cu", "Cu", "Cu", "Cu", "Cu", "Cu", "Cu", "Cu", "Cu", "Cu", "Cu", "Cu", "Cu", "Cu", "Cu", "Cu", "Cu", "Cu", "Cu", "Cu", "Cu", "Cu", "Cu", "Cu", "Cu"], "positions_angstrom": [[-3.255, -6.081, 5.5], [-3.255, -3.042, 5.5], [-3.255, -0.004, 5.5], [-3.253, -4.561, 6.635], [-3.253, -1.523, 6.635], [-3.253, -7.6, 6.635], [-6.509, -6.079, 6.85], [-6.509, -3.041, 6.85], [-6.509, -0.003, 6.85], [-5.281, -4.56, 6.673], [-5.281, -1.522, 6.673], [-5.281, -7.598, 6.673], [-1.224, -4.56, 6.669], [-1.224, -1.522, 6.669], [-1.224, -7.598, 6.669], [-3.253, -6.079, 8.052], [-3.253, -3.04, 8.052], [-3.253, -0.002, 8.052], [-6.511, -6.077, 8.766], [-6.511, -3.039, 8.766], [-6.511, -0.0, 8.766], [0.0, -4.557, 10.04], [0.0, -1.519, 10.04], [0.0, -7.596, 10.04], [-3.256, -6.076, 10.04], [-3.256, -3.038, 10.04], [-3.256, 0.0, 10.04], [-1.971, -4.557, 10.04], [-1.971, -1.519, 10.04], [-1.971, -7.596, 10.04], [-4.54, -4.557, 10.04], [-4.54, -1.519, 10.04], [-4.54, -7.596, 10.04], [-6.508, -6.078, 11.355], [-6.51, -3.039, 11.356], [-6.51, 0.002, 11.356], [-3.242, -6.082, 12.024], [-3.248, -3.036, 12.014], [-3.25, 0.007, 12.025], [-3.243, -4.556, 13.305], [-3.241, -1.515, 13.311], [-3.242, -7.595, 13.343], [-6.49, -6.074, 13.307], [-6.498, -3.036, 13.312], [-6.504, 0.004, 13.31], [-5.239, -4.549, 13.38], [-5.237, -1.512, 13.404], [-5.237, -7.602, 13.398], [-1.245, -4.562, 13.407], [-1.243, -1.521, 13.386], [-1.246, -7.584, 13.41], [-3.29, -6.05, 14.55], [-3.232, -3.039, 14.527], [-3.194, -0.02, 14.558], [-7.25, -2.233, 16.652], [-11.456, -1.423, 16.696], [-9.044, -0.555, 16.645], [-7.817, -4.718, 16.679], [-5.521, -3.911, 16.646], [-9.644, -3.073, 16.622], [-8.407, -7.199, 16.728], [-6.104, -6.396, 16.627], [-10.239, -5.593, 16.628], [-6.675, -8.876, 16.631], [-10.861, -8.057, 16.724], [-8.725, -1.987, 18.677], [-6.353, -1.155, 18.735], [-10.49, -0.333, 18.726], [-9.313, -4.47, 18.677], [-6.939, -3.634, 18.734], [-11.078, -2.819, 18.707], [-9.897, -6.951, 18.721], [-7.524, -6.115, 18.744], [-11.666, -5.3, 18.694], [-8.13, -8.625, 18.72], [-5.765, -7.785, 18.726], [-10.168, -1.723, 20.778], [-7.8, -0.895, 20.778], [-5.432, -0.066, 20.778], [-10.76, -4.209, 20.778], [-8.392, -3.381, 20.778], [-6.024, -2.552, 20.778], [-11.352, -6.695, 20.778], [-8.984, -5.866, 20.778], [-6.616, -5.038, 20.778], [-9.576, -8.352, 20.778], [-7.208, -7.524, 20.778], [-7.405, -2.276, 22.834], [-11.549, -1.447, 22.834], [-9.181, -0.619, 22.834], [-7.997, -4.762, 22.834], [-5.63, -3.933, 22.834], [-9.773, -3.104, 22.834], [-8.589, -7.247, 22.834], [-6.221, -6.419, 22.834], [-10.365, -5.59, 22.834], [-6.813, -8.905, 22.834], [-10.957, -8.076, 22.834]]}, "structure_relaxed_by_DFT": {"cell_angstrom": [[-6.511, 0.0, 0.0], [0.0, -9.115, 0.0], [0.0, 0.0, 28.334]], "elements": ["F", "F", "F", "Mg", "Mg", "Mg", "Mg", "Mg", "Mg", "F", "F", "F", "F", "F", "F", "F", "F", "F", "F", "F", "F", "Mg", "Mg", "Mg", "Mg", "Mg", "Mg", "F", "F", "F", "F", "F", "F", "F", "F", "F", "F", "F", "F", "Mg", "Mg", "Mg", "Mg", "Mg", "Mg", "F", "F", "F", "F", "F", "F", "F", "F", "F", "Cu", "Cu", "Cu", "Cu", "Cu", "Cu", "Cu", "Cu", "Cu", "Cu", "Cu", "Cu", "Cu", "Cu", "Cu", "Cu", "Cu", "Cu", "Cu", "Cu", "Cu", "Cu", "Cu", "Cu", "Cu", "Cu", "Cu", "Cu", "Cu", "Cu", "Cu", "Cu", "Cu", "Cu", "Cu", "Cu", "Cu", "Cu", "Cu", "Cu", "Cu", "Cu", "Cu", "Cu"], "positions_angstrom": [[-3.255, -6.081, 5.5], [-3.255, -3.042, 5.5], [-3.255, -0.004, 5.5], [-3.253, -4.561, 6.635], [-3.253, -1.523, 6.635], [-3.253, -7.6, 6.635], [-6.509, -6.079, 6.85], [-6.509, -3.041, 6.85], [-6.509, -0.003, 6.85], [-5.281, -4.56, 6.673], [-5.281, -1.522, 6.673], [-5.281, -7.598, 6.673], [-1.224, -4.56, 6.669], [-1.224, -1.522, 6.669], [-1.224, -7.598, 6.669], [-3.253, -6.079, 8.052], [-3.253, -3.04, 8.052], [-3.253, -0.002, 8.052], [-6.511, -6.077, 8.766], [-6.511, -3.039, 8.766], [-6.511, -0.0, 8.766], [0.0, -4.557, 10.04], [0.0, -1.519, 10.04], [0.0, -7.596, 10.04], [-3.256, -6.076, 10.04], [-3.256, -3.038, 10.04], [-3.256, 0.0, 10.04], [-1.971, -4.557, 10.04], [-1.971, -1.519, 10.04], [-1.971, -7.596, 10.04], [-4.54, -4.557, 10.04], [-4.54, -1.519, 10.04], [-4.54, -7.596, 10.04], [-6.508, -6.076, 11.337], [-6.509, -3.038, 11.336], [-6.51, 0.001, 11.338], [-3.249, -6.078, 12.001], [-3.251, -3.034, 11.997], [-3.252, 0.007, 12.002], [-3.248, -4.554, 13.301], [-3.245, -1.513, 13.307], [-3.247, -7.592, 13.328], [-6.499, -6.072, 13.311], [-6.504, -3.035, 13.311], [-6.506, 0.004, 13.314], [-5.246, -4.548, 13.338], [-5.243, -1.515, 13.35], [-5.244, -7.596, 13.347], [-1.251, -4.557, 13.346], [-1.248, -1.519, 13.338], [-1.251, -7.586, 13.349], [-3.276, -6.054, 14.521], [-3.235, -3.036, 14.506], [-3.216, -0.008, 14.526], [-7.257, -2.234, 16.643], [-11.459, -1.423, 16.679], [-9.043, -0.559, 16.657], [-7.828, -4.718, 16.67], [-5.523, -3.912, 16.642], [-9.646, -3.068, 16.634], [-8.418, -7.199, 16.71], [-6.102, -6.394, 16.639], [-10.245, -5.582, 16.643], [-6.682, -8.873, 16.646], [-10.864, -8.055, 16.706], [-8.724, -1.988, 18.682], [-6.357, -1.155, 18.727], [-10.498, -0.337, 18.711], [-9.313, -4.471, 18.679], [-6.943, -3.634, 18.724], [-11.086, -2.82, 18.697], [-9.903, -6.957, 18.708], [-7.533, -6.117, 18.732], [-11.674, -5.3, 18.696], [-8.132, -8.62, 18.717], [-5.767, -7.784, 18.724], [-10.17, -1.732, 20.763], [-7.802, -0.903, 20.763], [-5.435, -0.075, 20.763], [-10.762, -4.218, 20.763], [-8.394, -3.389, 20.763], [-6.026, -2.56, 20.763], [-11.354, -6.704, 20.763], [-8.986, -5.875, 20.763], [-6.618, -5.046, 20.763], [-9.578, -8.361, 20.763], [-7.21, -7.532, 20.763], [-7.408, -2.284, 22.818], [-11.551, -1.456, 22.818], [-9.184, -0.627, 22.818], [-8.0, -4.77, 22.818], [-5.632, -3.942, 22.818], [-9.776, -3.113, 22.818], [-8.592, -7.256, 22.818], [-6.224, -6.427, 22.818], [-10.368, -5.599, 22.818], [-6.816, -8.913, 22.818], [-10.959, -8.084, 22.818]]}, "run_times": ["search of a film's placings with PET-MAD (98 atoms): 68 s on 16 vCPUs (AMD EPYC).", "r²SCAN+rVV10 relaxation of a slab, 5 runs (44 to 98 atoms): 25 to 316 s each on 16 vCPUs (AMD EPYC, Intel Xeon).", "r²SCAN+rVV10 levels of a slab (98 atoms): 62 s on 16 vCPUs (AMD EPYC)."]}